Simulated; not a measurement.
{"formula": "ZrRhPtIn", "space_group": "F-43m", "property": "plasma frequency and Fermi velocity", "method": {"name": "r²SCAN", "program": "The DFT code and BoltzTraP2 26.3.1", "known_error": "In our tests on 28 metals, its plasma frequencies missed the measured ones by 13% in the median and were mostly too high, most of all in the magnets Fe and FeSn, at 1.7 and 2.6 times the measured."}, "notes": ["BoltzTraP2 interpolated the bands from 256 irreducible k-points. The sums over the Fermi surface are at 300 K, without spin–orbit coupling. The plasma frequency is Drude's, unscreened. All electrons are taken to have one mean free path λ, which isn't calculated. Correlations that make electrons heavier are left out."], "structure": {"cell": {"a": 6.544}, "sites": [["Zr", "4a", 0, 0, 0], ["Rh", "4c", 0.25, 0.25, 0.25], ["Pt", "4d", 0.75, 0.75, 0.75], ["In", "4b", 0.5, 0.5, 0.5]], "relaxed_in": "r²SCAN", "starting_structure": "a calculated one from the Alexandria database"}, "values": {"plasma_frequency_eV": 4.79, "rms_fermi_velocity_1e5_m_per_s": 5.28, "resistivity_times_mean_free_path_1e-16_ohm_m2": 11.6}, "ground_state": {"method": "r²SCAN", "program": "dft", "energy_above_hull_meV_per_atom": 67, "magnetic_order": "none"}, "notes_on_the_results": {"notes": ["On their own k-mesh, these sums have 0.55 states per eV and atom at the Fermi level."]}, "run_times": {"this_property": ["r²SCAN single point with band energies, 5 runs (4 atoms, 9×9×9 k-mesh): from 8 s (bands at 104 k-points) to 26 s (bands at 320 k-points) on 4 vCPUs (Intel Xeon), summing to 95 s.", "BoltzTraP2, band interpolation and Boltzmann transport, 3 runs (4 atoms, 4 bands): from 7 s (45 irreducible k-points) to 8 s (104 irreducible k-points) on 4 vCPUs (Intel Xeon), summing to 22 s.", "Together these used 7.8 vCPU-minutes."]}}